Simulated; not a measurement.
{"formula": "SrHgPaCl6", "space_group": "P-31c", "property": "refractive index and optical absorption", "method": {"name": "r²SCAN+rVV10 by independent particles, moved to HSE06's gap, without excitons, local fields, phonons or spin–orbit coupling", "program": "dft", "known_error": "We have no test on magnets, and in our tests on 54 other crystals with direct gaps over 1.2 eV, it missed the refractive index measured below the gap by 3% on average."}, "notes": ["Spin–orbit coupling, which is left out, splits a partly filled f shell, and may change the gap and this spectrum markedly.", "The onsets share the error of HSE06's gap. We have no test on such magnets, and in our tests on four magnetic dioxides of actinides HSE06 missed the measured gap by 0.3 eV on average.", "The remaining notes are on the crystal's structure and ground state.", "Few compounds of Pa have been made, so a missing competing phase is likelier than usual.", "A partly filled 5f shell has several states in r²SCAN, and a calculation can end in one that is up to 0.1 eV per atom above the lowest, with another gap and another ranking of the magnetic orders.", "r²SCAN puts the filled 5f levels of protactinium too high and the empty ones too low, so the real gap may be much wider than r²SCAN's, as it was by 1.5 to 2 eV in our tests of three dioxides.", "With spin–orbit coupling a gap in r²SCAN+rVV10 is usually too narrow, so it needn't be nearer the real one than the gap without.", "r²SCAN+rVV10 can choose the wrong magnetic order, or give one to a crystal that really has none."], "caution": "Some of these results are doubtful; see the notes after them.", "values": {"refractive_index_at_long_wavelengths": 1.69, "electronic_permittivity": 2.85, "refractive_index_at_589_nm": 1.72, "refractive_index_at_589_nm_by_polarisation": {"across c": 1.72, "along c": 1.71}, "birefringence_at_long_wavelengths": 0.011, "birefringence_at_589_nm": 0.012, "abbe_number": 32, "onset_of_direct_absorption_at_1_per_μm_eV": 3.98, "onset_above_band_gap_eV": 1.0, "onset_of_direct_absorption_at_10_per_μm_eV": 4.68, "direct_absorption_at_589_nm_per_μm": 0, "efficiency_of_an_ideal_solar_cell_0.5_μm_thick_by_direct_absorption_percent": 0.3}, "structure": {"cell": {"a": 7.498, "c": 13.298}, "sites": [["Sr", "2c", "1/3", "2/3", 0.25], ["Hg", "2b", 0, 0, 0], ["Pa", "2d", "2/3", "1/3", 0.25], ["Cl", "12i", 0.0243, 0.4047, 0.6337]], "relaxed_in": "r²SCAN+rVV10", "starting_structure": "a calculated one from the Alexandria database"}, "ground_state": {"method": "r²SCAN+rVV10", "program": "dft", "energy_above_hull_meV_per_atom": 136, "magnetic_order": "ferromagnetic", "kind_of_order_is_decided_in_this_method": false}, "notes_on_the_results": {"notes": ["Every transition is moved up by 1.83 eV, which makes the least direct gap 3.10 eV, as in HSE06. The band gap in HSE06 is 2.98 eV, and without phonons nothing is absorbed between the two.", "The transition across r²SCAN+rVV10's least direct gap, at M, is forbidden or nearly so: its Kane energy 2|p|²/m is under 0.01 eV. No transition at that point up to 3.0 eV higher has a mean Kane energy of 1 eV.", "Direct absorption that is under 1 per μm, but can still matter in a thick piece, begins at the least direct gap of 3.10 eV.", "The polarisations' onsets lie close together: their spread, from where one reaches 1 per μm to where all do, is 0.03 eV.", "Up to 10 eV, the mean ε₂, smoothed by 0.1 eV, has peaks of 0.51 at 4.7 eV, 0.86 at 5.8 eV, 3.1 at 6.9 eV and 3.6 at 8.4 eV.", "Sunlight (AM1.5G) offers 2.0 mA/cm² above the band gap of 2.98 eV, of which a film 500 nm thick on a mirror, with no reflection at its front, absorbs 0.1 by direct transitions. With only the radiative loss of a perfect absorber with that gap, a film's efficiency would be 0.3%. That is as uncertain as the absorption near the edge.", "The shift exceeds the gap that it corrects, so the strength of the absorption near the edge is uncertain. Where that absorption is strong, the index is uncertain too, even at long wavelengths. In a magnet one shift for all transitions is crude, and those within an ion's own shell, which colour many such crystals, are missing. With Pa, spin–orbit coupling could lower the edge by anything from almost nothing to about 1.2 eV, and no value from this spectrum is corrected for that. If p, d or f levels of Hg and Pa form a band edge, spin–orbit coupling mixes them, which can brighten a weak or forbidden transition, though not one that parity forbids. r²SCAN+rVV10 misplaces the f levels of Pa, so the transitions from or to them are unreliable.", "The remaining notes are on the crystal's structure and ground state.", "The crystal's relaxation moved far from the starting structure.", "The crystal's strongest bonds, judged by their lengths, formed layers before its relaxation, and now form a three-dimensional network.", "The ground state's moments on protactinium are the spins alone, without the orbital moments that spin–orbit coupling brings. The real moments on protactinium, and their order, may be quite different, or they may vanish.", "The magnetic order is undecided, since the lowest states are too close to rank with confidence. The spins lie 7.5 Å or more apart and hardly couple, so they would be paramagnetic at all but the lowest temperatures."]}, "run_times": {"this_property": ["HSE06 single point with band energies (18 atoms, 12 k-points, bands at 3 k-points, spin-polarised): 5.7 min on 16 vCPUs (Intel Xeon).", "HSE06 single point with band energies (18 atoms, 12 k-points, bands at 3 k-points, spin-polarised): 2.9 min on 32 vCPUs (Intel Xeon).", "PBEsol+U single point, 2 runs (18 atoms, 2×2×2 k-mesh, spin-polarised): 22 to 35 s each on 4 vCPUs (Intel Xeon).", "PBEsol+U search for the lowest filling of the orbitals (18 atoms, 2×2×2 k-mesh, spin-polarised, light settings): 14 s on 4 vCPUs (Intel Xeon).", "r²SCAN+rVV10 single point with independent-particle optics, 2 runs (18 atoms, 75 k-points, spin-polarised): 81 s (1 k-point for the optics, 65 empty bands) and 23 min (144 empty bands, k·p interpolation between the k-points) on 16 vCPUs (Intel Xeon).", "Together these used 9.7 vCPU-hours."]}}